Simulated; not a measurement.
{"material": "amorphous SiO₂/largely crystalline HfO₂ with an oxide layer of 75% Ba and 25% Ga", "family": "dipole layers between amorphous silica and largely crystalline hafnia", "design": {"dopant": "Ba", "codopant": "Ga", "share": 25}, "added_cations_1e14_per_cm2": {"Ba": 5.44, "Ga": 1.81}, "method": "Learned potentials made this structure. NEP89 quenched the two films, and PET-MAD relaxed them, and then, with every mass set to 25 u, melted the middle of the stack at 5000 K, held it at 3200 K for 4.5 ps, cooled it to 1400 K in 9 ps and then to 100 K, and relaxed it. r²SCAN at 500 eV (PAW, Γ point, dipole correction) then relaxed it for up to 12 steps, towards 0.12 eV/Å. Atoms tagged 0 stayed where the potentials put them, and those tagged 2 moved as one body. The undoped stacks' and crystalline oxides' values were calculated beforehand in the DFT code, with the same PAW files. A threshold shift is the vacuum step of a blank, which is the same stack with a layer of HfO₂, less this stack's.", "check_against_measurements": "This method missed its check: for six elements, differences between mean shifts were 0.32 V off, where 0.25 was allowed and predicting no change gives 0.44. That supports a large change's direction, and not its size. The other quantities are unchecked. No measured shift was compared for Ba. No measured shift was compared for Ga.", "limits": "There is no silicon channel, gate metal or fixed charge, and the layer was put at the interface by hand. The potentials have no explicit long-range electrostatics. PET-MAD's energies favour large dipoles more than r²SCAN's do, so it probably exaggerates differences between layers. The slab's free faces can set its gap. The melt's height is fixed by an assumed volume for each oxide, which the added thickness mostly repeats.", "note": "This is one small glass. Its step scatters from glass to glass by 0.6 to 1.2 V, depending on the layer, so only the mean of many is a prediction. A state's shares are as the DFT code divides it among the atoms, and another division would give other shares.", "zero_of_the_shifts": "The blank only adds HfO₂ to HfO₂, which should shift nothing, yet its vacuum step lies 0.26 ± 0.05 V from that of the stack with no layer, for an unknown cause. So the zero of these shifts is unsure by about that much, and those from the blank were mostly more negative than the measured ones.", "threshold_shift_of_all_cells_V": {"mean": -0.986, "standard_error": 0.088, "cells": 128, "mean_from_the_stack_with_no_layer": -0.721}, "r2SCAN": {"vacuum_step_hafnia_less_silica_eV": -1.353, "slab_gap_eV": 4.306, "highest_filled_state_shares": {"O": 0.91, "Si": 0.02, "Hf": 0.0, "Ba": 0.05, "Ga": 0.02}, "lowest_empty_state_shares": {"O": 0.59, "Si": 0.04, "Hf": 0.17, "Ba": 0.18, "Ga": 0.03}, "threshold_shift_V": -0.574, "largest_force_left_eV_per_angstrom": 0.109, "dopants": {"Ba": {"effective_coordination_number": 4.54, "oxygen_bond_angstrom": 2.667, "share_of_its_oxygens_on_Si": 0.4, "share_of_its_oxygens_on_Hf": 0.72}, "Ga": {"effective_coordination_number": 3.98, "oxygen_bond_angstrom": 1.834, "share_of_its_oxygens_on_Si": 0.75, "share_of_its_oxygens_on_Hf": 0.12}}, "Si_O_Si_bridges": 41, "oxygens_on_one_Si": 14, "O_O_bonds": 0}, "structure_from_the_learned_potentials": {"cell_angstrom": [10.5, 10.5, 29.0], "elements": "O O O O Si O O Si Si Si O O Si O O O O Si Si O O O O O Si Si O Si O O O O O Si Si Si O Si Si Si Si O O O O O O Si O O O O O O O O O O Si Si Si O O Si O O Si O O O Si O O O O O Hf O O Hf O O O O Hf O O O O O O O Hf O Hf O Hf O O Hf O O Hf Hf Hf Hf O Hf Hf O O Hf O O Hf O O O O O O Hf Hf O Hf O O O O O Hf Hf Hf O O Hf O Hf O O Hf O O O O O Ba O Ba O Ga Ba O Ba O Ba O O Ba O Ga", "tags": "10110100000110001001000101100101011111111000110110010101111011101001000121111222212212211111221112221112111221121212212121112112121222221221122211111111111111111", "positions_angstrom": [[3.265, 5.587, 9.748], [8.428, 9.501, 7.23], [1.128, 2.604, 9.494], [1.328, 8.12, 12.744], [6.46, 1.243, 5.753], [9.413, 7.98, 11.562], [7.334, 5.438, 5.47], [0.918, 10.482, 6.268], [5.293, 10.36, 7.998], [8.407, 6.592, 5.929], [3.147, 2.494, 5.837], [10.25, 6.016, 13.007], [8.924, 7.726, 10.01], [2.041, 4.934, 5.807], [6.105, 4.55, 7.72], [6.341, 0.931, 7.346], [5.165, 10.22, 9.571], [0.314, 2.493, 8.08], [7.405, 8.448, 7.925], [1.127, 10.046, 10.262], [0.814, 1.424, 6.99], [8.409, 8.034, 5.098], [5.873, 8.886, 7.537], [5.836, 5.225, 10.004], [0.693, 5.272, 6.674], [5.029, 9.891, 11.164], [5.73, 3.303, 12.13], [3.574, 0.929, 5.882], [9.287, 2.164, 8.473], [4.974, 2.759, 9.621], [3.861, 0.274, 7.357], [4.93, 0.933, 11.727], [2.281, 0.068, 5.37], [1.052, 9.001, 9.022], [6.874, 9.297, 16.558], [0.321, 7.162, 11.973], [7.848, 5.236, 11.96], [1.986, 6.429, 9.32], [8.463, 2.208, 9.885], [9.376, 4.777, 12.358], [1.997, 1.79, 13.554], [7.872, 6.982, 7.421], [10.147, 10.115, 5.319], [5.003, 0.852, 5.084], [6.175, 9.043, 11.881], [2.339, 8.02, 9.177], [0.218, 3.897, 7.339], [5.679, 2.178, 10.994], [2.056, 0.204, 13.304], [9.927, 5.966, 5.903], [1.153, 6.205, 7.902], [8.478, 6.2, 9.782], [7.592, 0.254, 5.093], [1.461, 2.476, 12.164], [3.555, 4.084, 7.847], [7.13, 1.465, 10.493], [3.669, 9.089, 11.466], [7.924, 3.708, 9.828], [0.443, 2.733, 10.965], [6.264, 4.364, 6.088], [7.42, 5.116, 10.348], [10.155, 8.163, 9.115], [0.99, 6.464, 10.682], [4.898, 4.13, 8.761], [9.595, 1.774, 11.005], [6.743, 2.852, 5.639], [3.355, 4.049, 6.222], [10.272, 4.206, 11.135], [0.94, 9.397, 7.472], [4.732, 4.597, 5.533], [8.635, 9.6, 5.621], [7.631, 8.581, 9.532], [4.557, 9.485, 22.101], [0.362, 6.189, 18.644], [8.334, 5.965, 18.159], [7.915, 9.17, 17.9], [9.605, 4.317, 18.376], [7.326, 0.739, 23.861], [2.028, 9.483, 21.895], [0.786, 2.485, 23.483], [7.326, 7.741, 23.872], [6.446, 0.357, 16.485], [7.326, 4.234, 23.867], [4.883, 4.239, 23.909], [9.839, 3.136, 15.23], [4.883, 7.733, 23.912], [4.562, 2.487, 22.096], [6.024, 0.67, 19.533], [5.674, 5.902, 18.141], [0.733, 3.932, 19.602], [3.255, 4.274, 20.259], [5.911, 2.833, 17.993], [6.031, 2.486, 23.49], [9.805, 9.485, 22.104], [4.601, 4.24, 18.647], [10.285, 7.977, 16.556], [7.148, 2.37, 19.758], [4.884, 0.738, 23.912], [7.277, 5.994, 21.912], [6.03, 9.485, 23.493], [3.187, 2.879, 18.081], [0.28, 8.947, 19.251], [2.063, 9.657, 19.669], [0.781, 5.986, 23.486], [2.083, 2.388, 19.662], [9.557, 7.697, 18.355], [5.795, 2.82, 15.164], [3.443, 7.736, 22.381], [6.026, 5.986, 23.493], [1.235, 0.879, 18.73], [0.273, 4.186, 16.674], [8.69, 7.737, 22.394], [3.192, 0.76, 20.329], [7.276, 9.487, 21.908], [7.073, 5.993, 19.785], [4.56, 5.988, 22.093], [10.138, 4.239, 23.914], [3.136, 9.192, 18.029], [2.079, 7.739, 23.859], [8.437, 0.707, 20.31], [9.806, 5.989, 22.1], [1.913, 5.8, 19.794], [7.176, 9.645, 19.854], [8.483, 4.343, 20.21], [3.446, 4.237, 22.378], [8.533, 2.532, 18.235], [5.962, 4.207, 20.116], [2.033, 2.488, 21.895], [2.99, 7.662, 20.165], [2.08, 4.233, 23.852], [4.422, 7.65, 18.447], [3.448, 0.736, 22.378], [8.694, 4.238, 22.393], [10.139, 0.737, 23.912], [9.809, 2.489, 22.1], [0.785, 9.483, 23.485], [8.202, 4.052, 16.084], [8.696, 0.737, 22.39], [2.079, 0.734, 23.849], [3.158, 5.941, 18.164], [7.156, 2.345, 16.445], [2.03, 5.992, 21.899], [10.137, 7.734, 23.916], [7.282, 2.492, 21.906], [5.545, 8.387, 16.895], [4.667, 5.335, 14.058], [10.377, 0.018, 16.798], [5.861, 7.919, 19.788], [1.486, 6.331, 15.913], [8.772, 1.483, 15.461], [4.85, 3.548, 13.766], [4.465, 6.583, 11.81], [8.407, 7.692, 20.227], [6.731, 6.085, 15.5], [7.566, 8.75, 15.228], [7.998, 10.123, 13.07], [9.271, 3.65, 13.46], [0.976, 1.985, 14.817], [3.924, 1.006, 16.565], [3.377, 2.45, 14.026], [1.99, 9.638, 11.845]]}, "structure_after_r2SCAN": {"cell_angstrom": [10.5, 10.5, 29.0], "elements": "O O O O Si O O Si Si Si O O Si O O O O Si Si O O O O O Si Si O Si O O O O O Si Si Si O Si Si Si Si O O O O O O Si O O O O O O O O O O Si Si Si O O Si O O Si O O O Si O O O O O Hf O O Hf O O O O Hf O O O O O O O Hf O Hf O Hf O O Hf O O Hf Hf Hf Hf O Hf Hf O O Hf O O Hf O O O O O O Hf Hf O Hf O O O O O Hf Hf Hf O O Hf O Hf O O Hf O O O O O Ba O Ba O Ga Ba O Ba O Ba O O Ba O Ga", "tags": "10110100000110001001000101100101011111111000110110010101111011101001000121111222212212211111221112221112111221121212212121112112121222221221122211111111111111111", "positions_angstrom": [[3.3, 5.584, 9.728], [8.428, 9.501, 7.23], [1.132, 2.568, 9.492], [1.302, 8.131, 12.724], [6.46, 1.243, 5.753], [9.412, 7.94, 11.539], [7.334, 5.438, 5.47], [0.918, 10.482, 6.268], [5.293, 10.36, 7.998], [8.407, 6.592, 5.929], [3.147, 2.494, 5.837], [10.291, 6.002, 12.98], [8.923, 7.697, 9.989], [2.041, 4.934, 5.807], [6.105, 4.55, 7.72], [6.341, 0.931, 7.346], [5.19, 10.229, 9.562], [0.314, 2.493, 8.08], [7.405, 8.448, 7.925], [1.108, 10.017, 10.262], [0.814, 1.424, 6.99], [8.409, 8.034, 5.098], [5.873, 8.886, 7.537], [5.852, 5.186, 10.012], [0.693, 5.272, 6.674], [5.027, 9.826, 11.129], [5.636, 3.267, 12.078], [3.574, 0.929, 5.882], [9.287, 2.164, 8.473], [4.96, 2.73, 9.585], [3.861, 0.274, 7.357], [4.921, 0.864, 11.711], [2.281, 0.068, 5.37], [1.044, 8.981, 9.012], [6.68, 8.821, 16.347], [0.332, 7.148, 11.942], [7.889, 5.159, 11.971], [2.012, 6.418, 9.303], [8.448, 2.175, 9.876], [9.423, 4.742, 12.386], [2.037, 1.585, 13.531], [7.872, 6.982, 7.421], [10.147, 10.115, 5.319], [5.003, 0.852, 5.084], [6.147, 8.944, 11.836], [2.336, 8.011, 9.149], [0.218, 3.897, 7.339], [5.643, 2.122, 10.958], [2.433, 0.062, 13.245], [9.927, 5.966, 5.903], [1.153, 6.205, 7.902], [8.474, 6.173, 9.793], [7.592, 0.254, 5.093], [1.455, 2.246, 12.142], [3.555, 4.084, 7.847], [7.108, 1.448, 10.463], [3.683, 8.973, 11.33], [7.956, 3.686, 9.829], [0.45, 2.628, 10.966], [6.264, 4.364, 6.088], [7.433, 5.077, 10.36], [10.155, 8.134, 9.1], [1.016, 6.437, 10.669], [4.898, 4.13, 8.761], [9.572, 1.722, 10.995], [6.743, 2.852, 5.639], [3.355, 4.049, 6.222], [10.341, 4.118, 11.213], [0.94, 9.397, 7.472], [4.732, 4.597, 5.533], [8.635, 9.6, 5.621], [7.641, 8.57, 9.528], [4.296, 8.923, 21.882], [0.076, 5.647, 18.502], [8.07, 5.482, 17.952], [7.713, 8.675, 17.685], [9.332, 3.799, 18.137], [7.065, 0.176, 23.641], [1.767, 8.921, 21.676], [0.525, 1.923, 23.264], [7.065, 7.179, 23.653], [6.32, -0.098, 16.181], [7.064, 3.672, 23.648], [4.622, 3.677, 23.69], [9.815, 2.695, 15.141], [4.621, 7.171, 23.693], [4.3, 1.925, 21.877], [5.764, 0.093, 19.247], [5.43, 5.379, 17.927], [0.505, 3.372, 19.381], [3.024, 3.704, 20.04], [5.702, 2.286, 17.753], [5.77, 1.924, 23.27], [9.543, 8.922, 21.884], [4.369, 3.686, 18.416], [10.082, 7.419, 16.366], [6.897, 1.793, 19.535], [4.623, 0.176, 23.693], [7.016, 5.432, 21.692], [5.768, 8.923, 23.274], [2.985, 2.3, 17.888], [0.016, 8.452, 19.044], [1.816, 9.087, 19.462], [0.52, 5.424, 23.266], [1.837, 1.835, 19.439], [9.327, 7.173, 18.154], [5.923, 2.708, 14.941], [3.182, 7.173, 22.161], [5.764, 5.424, 23.274], [1.03, 0.321, 18.48], [0.264, 3.643, 16.59], [8.429, 7.175, 22.175], [2.946, 0.189, 20.103], [7.014, 8.925, 21.688], [6.825, 5.454, 19.573], [4.299, 5.425, 21.874], [9.877, 3.677, 23.695], [2.844, 8.594, 17.788], [1.818, 7.177, 23.64], [8.158, 0.138, 20.104], [9.545, 5.427, 21.88], [1.659, 5.203, 19.578], [6.922, 9.079, 19.637], [8.238, 3.811, 19.972], [3.185, 3.675, 22.158], [8.321, 1.914, 18.089], [5.713, 3.653, 19.888], [1.772, 1.926, 21.676], [2.759, 7.11, 19.946], [1.818, 3.67, 23.633], [4.183, 7.095, 18.244], [3.187, 0.174, 22.159], [8.433, 3.676, 22.173], [9.878, 0.175, 23.693], [9.547, 1.927, 21.881], [0.523, 8.921, 23.265], [8.251, 3.554, 16.21], [8.435, 0.175, 22.17], [1.818, 0.171, 23.629], [2.911, 5.379, 17.959], [7.042, 1.873, 16.261], [1.769, 5.43, 21.68], [9.876, 7.172, 23.697], [7.02, 1.929, 21.686], [5.324, 7.99, 16.756], [4.532, 5.192, 14.065], [10.195, -0.543, 16.572], [5.604, 7.368, 19.595], [1.384, 5.823, 15.731], [8.656, 1.065, 15.213], [4.755, 3.419, 13.717], [4.492, 6.516, 11.839], [8.154, 7.158, 20.016], [6.729, 5.585, 15.407], [7.378, 8.232, 15.041], [7.999, 9.86, 13.065], [9.326, 3.716, 13.587], [0.876, 1.504, 14.676], [3.781, 0.323, 16.581], [3.236, 2.46, 14.122], [2.048, 9.568, 11.783]]}, "run_times": ["melt and quench of 2 cells with the learned potential PET-MAD, 64 runs (161 atoms): 2,061 to 5,702 s each on 4 vCPUs (AMD EPYC, Intel Xeon).", "r²SCAN relaxation, 128 runs (161 atoms): 118 to 1,322 s each on 16 vCPUs (AMD EPYC, Intel Xeon).", "HSE06 single point, 4 runs (161 atoms): 533 to 965 s each on 16 vCPUs (AMD EPYC, Intel Xeon)."]}